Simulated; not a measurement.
{"formula": "CaMgAgGa2", "space_group": "I-4m2", "property": "orbital make-up of the electronic states", "method": {"name": "r²SCAN, with Löwdin's projections of the states", "program": "our DFT code", "known_error": "In our tests on 61 crystals, our DFT code and VASP agreed within 0.05 eV on a centre and 1 point on a share nine times in ten, but another choice of orbitals often changes a share by 10 to 60% of itself, and typically moves a centre by 0.1 eV, or by 0.3 for an early metal's d and 0.7 for a metal's p."}, "notes": ["Our DFT code projects the states on free atoms' orbitals, made orthogonal by Löwdin's method, and our own script averages over energy, so counts and shares are approximate.", "A shell's centre is the mean energy of the middle 80% of its filled states, over all its element's atoms, and its marks are the means around their 10% and 90% points. Its count includes its share of the bonds, so a formally empty shell has one too.", "Energies are from the Fermi level, and states are counted down to −12 eV, or −17 for Ga 4s and Ga 4p. A shell may have gaps between its marks, so its centre is a mean and needn't be a level. Weight in a distant band can pull a mark far out, and the centre too.", "Densities of states are of both spins, and are converged to about 5%, except beside narrow peaks and in dips. Those at the Fermi level are averaged over about 0.1 eV, so beside a steep edge they take in its tail.", "The rest of the states lies in shells that aren't named, such as most elements' outer s, or in no orbital, as between the atoms. Most metals' empty p shells aren't projected on, so their neighbours' counts and shares take in part of that weight.", "The empty d shell of Ca is projected on for the shares, and not for the counts.", "The d shell of Ca is wide enough to take in part of the neighbours' states, so its weight at the Fermi level can be too high."], "values": {"filled_shells": {"Ag 4d": {"electrons_per_atom": 9.8, "centre_eV": -5.08, "lower_mark_eV": -5.7, "upper_mark_eV": -4.3}, "Ga 4s": {"electrons_per_atom": 1.4, "centre_eV": -6.42, "lower_mark_eV": -8.3, "upper_mark_eV": -2.1}, "Ga 4p": {"electrons_per_atom": 3.0, "centre_eV": -2.15, "lower_mark_eV": -5.8, "upper_mark_eV": -0.3}}, "states_at_the_fermi_level_per_eV_per_atom": 0.5, "mean_states_per_eV_per_atom_in_ranges_from_the_fermi_level": {"−1.5 to 0 eV": 0.47, "−0.3 to 0 eV": 0.51, "0 to 0.3 eV": 0.48, "0 to 1.5 eV": 0.29}, "shares_at_the_fermi_level_percent": {"Ga 4p": 67, "Ca 3d": 17, "Ga 4s": 3, "Ag 4d": 3, "the rest": 10}, "states_at_the_fermi_level_per_eV_per_atom_of_its_element": {"Ca 3d": 0.41, "Ag 4d": 0.079, "Ga 4s": 0.042, "Ga 4p": 0.83}}, "structure": {"cell": {"a": 4.195, "c": 11.923}, "sites": [["Ca", "2a", 0, 0, 0], ["Mg", "2c", 0, 0.5, 0.25], ["Ag", "2d", 0, 0.5, 0.75], ["Ga", "4e", 0, 0, 0.396]], "relaxed_in": "r²SCAN", "starting_structure": "a calculated one from the Alexandria database"}, "ground_state": {"method": "r²SCAN", "program": "our DFT code", "energy_above_hull_meV_per_atom": 100, "magnetic_order": "none"}, "notes_on_the_results": {"notes": ["Within 1.5 eV of the Fermi level the density of states, per eV and atom and averaged over about 0.1 eV, is highest (0.52) at −0.65 eV. It stays above half of that from −2.38 to +0.62 eV, which reaches beyond those 1.5 eV. Within 1.5 eV of the Fermi level it is lowest (0.17) at +1.00 eV."]}, "run_times": {"this_property": ["Our DFT code, r²SCAN single point with density of states, 2 runs (5 atoms, 9×9×9 k-mesh, 17×17×17 k-mesh for the density of states): 11 to 23 s each on 16 vCPUs.", "Of these, the runs added for the analysis of the shells (methods run: r²SCAN) used 2.9 vCPU-minutes.", "Of these, the runs added for the analysis of the Fermi level (methods run: r²SCAN) used 6.1 vCPU-minutes.", "A calculation may also rest on runs that weren't added for it."]}}